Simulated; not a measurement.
{"formula": "Fe3B4", "space_group": "Immm", "property": "optical response and colour of a metal", "method": {"name": "r²SCAN", "program": "dft", "known_error": "In our tests on 21 metals, its reflectance near 633 nm missed the measured one by 4 percentage points in the median, but by 19 to 28 in copper, TiN and AuAl₂, and in an earlier test by 38 in VN."}, "notes": ["The spectrum is that of independent particles, without local fields or spin–orbit coupling. The free electrons' damping isn't calculated, but taken as 0.1 eV. The transitions between bands are smeared by 0.1 eV, and their lifetimes, which would smooth peaks and dips, are left out.", "A reflectance is a flat surface's at normal incidence, and the colour is that of its mirror reflection in daylight. They and ε are means over polarisations. The film is free-standing and has that mean ε, and the sunlight is AM1.5G. The sphere is far smaller than the wavelength, and a value for a range is a mean over photon energy.", "These are the figures of the magnetic order that is given, and can change much with that order. The plasma energy and colour can be far off if the moments are false.", "The lowest plasmon is taken as the first energy at which ε₁ rises through zero with an ε₂ under 2, or under 5 if that zero is sharp.", "The remaining notes are on the crystal's structure and ground state.", "r²SCAN puts the magnetic metals Cr, Fe and Co too low in energy beside many of their compounds, so one that has been made can seem unstable, most of all where that element is among its competing phases.", "r²SCAN can give a metal moments that are too large, or that the real one lacks, and can choose the wrong order."], "values": {"unscreened_plasma_energy_of_free_electrons_eV": 3.55, "least_unscreened_plasma_energy_over_polarisations_eV": 1.78, "polarisation_of_plasmon_and_onset": "along a", "lowest_plasmon_eV": null, "interband_onset_eV": null, "reflectance_percent": {"450 nm": 45, "550 nm": 46, "633 nm": 48, "650 nm": 48}, "permittivity_at_633_nm": {"ε1": 4.6, "ε2": 18}, "interband_ε2": {"0.5 eV": 34, "0.75 eV": 28, "1 eV": 28, "1.25 eV": 29, "1.5 eV": 25, "2 eV": 18, "3 eV": 13, "5 eV": 10}, "colour_CIELAB": {"L*": 74, "a*": 1, "b*": 2, "C*": 2}, "sunlight_absorbed_by_an_opaque_piece_percent": 48, "daylight_through_a_10_nm_film_percent": 27, "width_of_hyperbolic_range_eV": 0.0, "absorption_of_a_small_sphere_in_water_um2_per_um3": {"400 to 700 nm": 14, "700 to 1350 nm": 5.2}, "mean_interband_ε2_from_800_to_2500_nm": 29}, "structure": {"cell": {"a": 2.909, "b": 2.94, "c": 12.666}, "sites": [["Fe", "2a", 0, 0, 0], ["Fe", "4j", 0.5, 0, 0.316], ["B", "4i", 0, 0, 0.4323], ["B", "4j", 0.5, 0, 0.147]], "relaxed_in": "r²SCAN", "starting_structure": "a calculated one from the Alexandria database"}, "ground_state": {"method": "r²SCAN", "program": "dft", "energy_above_hull_meV_per_atom": 72, "magnetic_order": "antiferromagnetic"}, "notes_on_the_results": {"notes": ["The free electrons' plasma energy is 3.55 eV (4.9 along a, 3.2 along b and 1.8 along c). The plasmon is given for light polarised along a, where the crystal conducts best. That polarisation's ε₁ first rises through zero at 1.38 eV, but with an ε₂ of 21 that is too damped to count as a plasmon. That polarisation has no plasmon up to 24 eV.", "For light polarised along a, the ε₂ of the transitions between bands is already over 1 at 0.3 eV, the lowest energy that is looked at, so no onset is given.", "At 633 nm, depending on the polarisation, it reflects 50% along a, 44% along b and 50% along c, a contrast of 7 points by the unrounded values.", "The absorption of a small sphere of it in water has no strong, clear peak between 0.5 and 5 eV, but rises to 38 μm² per μm³ by 5 eV. The sphere's plasmon needs ε₁ near −3.5 and a small ε₂.", "From 0.3 eV, the lowest energy that is looked at, to 1.37 eV, ε₁ is negative for one polarisation and positive for another, and that is the widest of several such stretches. But to count as hyperbolic it has to be larger in size than ε₂ in both, and no such range is 0.05 eV wide. Within that stretch it comes nearest at 0.40 eV, where ε is −101 + 70i along a, −32 + 45i along b and 34 + 38i along c."]}, "run_times": {"this_property": ["r²SCAN single point with independent-particle optics (14 atoms, 800 k-points, 71 empty bands, spin-polarised): 15 min on 16 vCPUs (AMD EPYC)."]}}